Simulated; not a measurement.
{"pair": "Al–P", "atomic_numbers": [13, 15], "series": ["Short-range repulsion between Al and another atom", "Short-range repulsion between P and another atom"], "about": "The energy of two neutral atoms as they're pushed together, over that of the separate atoms in the same method. It sets how an ion scatters and slows in plasma etching, sputtering and implantation. Each value is that of the lowest electronic state found with the nuclei at rest. A real collision can be too fast to stay in that state, and can eject electrons, and in a solid the neighbours change the last few eV.", "method": "All-electron calculations in PySCF, spin-unrestricted, with scalar relativity (spin-free X2C), Gaussian nuclei, density fitting and no spin–orbit coupling. The basis is Dyall's uncontracted all-electron triple-zeta one, to which we added even-tempered diffuse functions, and d and f functions in its gaps. It has no counterpoise correction. Of the functionals, r²SCAN is the main one, and only ωB97M-V has a term for dispersion.", "search": "At each distance r²SCAN searched the spins and the numbers of filled σ, π, δ and φ orbitals, in the like double-zeta basis, with real orbitals and the symmetry C2v. It moved one electron at a time, tried the neighbouring distances' configurations and orbitals, and tried opposite spins on the two atoms. The other methods ranked up to twelve of its configurations within 2 eV of its lowest, in that basis. Its own lowest few and each of theirs were then run in the triple-zeta basis, where each method gives its lowest. They all start from r²SCAN's orbitals, so they can miss a state that it puts higher or lacks, as where Hartree–Fock would part the two spins further, or slide into another of the same symmetry. No solution's stability was tested, so one may be a saddle point, and too high. For each free atom, up to eight within 2 eV were run in every method. A d-block atom was also run from every high-spin filling of its s and d orbitals, and of their hybrids. Under about 100 eV, Hartree–Fock then made a like search of its own for the pair, and gives the lower of its two results. MP2 and CCSD(T) weren't run on that search's states.", "correlated_methods": "CCSD(T) is unrestricted MP2 in the triple-zeta basis, plus the difference between CCSD(T) and MP2 in the double-zeta one, without its highest empty orbitals. For the pair it's the lowest over the configurations that are lowest in r²SCAN, ωB97M-V or MP2. A run with an amplitude over 0.6 has broken down, and isn't counted, for the pair or for an atom. CCSD(T) also needs the same Hartree–Fock determinant in both bases. So under 100 eV it isn't given where a jump in the difference between their MP2 correlation energies suggests otherwise, as at about 0.2% of points. MP2 and CCSD(T) correlate all 28 electrons.", "formulas": "ZBL, Kr–C and Molière aren't calculations of this pair. They're the general screened Coulomb formulas that simulators of sputtering and implantation use, with the last two on Firsov's screening length, as in SDTrimSP's manual (Mutzke et al., report IPP 2019-02).", "numerical_checks": "A sample of 89 pairs was searched again, about twice as widely. Atoms with open d shells are the hardest to search, and there is one such atom in 39 of those pairs, and two in 14. Of the sample's 1845 distances, the second search was over 0.05 eV lower at 5 (at worst by 0.08 eV, for Mg–La at 2.2 Å, or 4% of its energy of 2.11 eV), and the first at 4 (at worst by 0.12 eV, for Br–Zr at 2 Å, or 7.1% of its energy of -1.67 eV). At 24 test geometries of 12 pairs, a much finer grid, exact integrals on the same density, and dropping fewer nearly dependent functions each moved r²SCAN's repulsion by at most 0.004 eV, and at most 0.7%.", "lab_check": "This sort of pair hasn't been checked against measurements, which we have only for pairs of noble gases. Pairs of noble gases missed our check against 26 curves of 14 pairs, which were fitted to the scattering of fast beams between 1954 and 1974, and mostly come from one review (Leonas, Sov. Phys. Usp. 15, 266 (1973)). At the middles of those curves, from 0.4 to 78 eV, r²SCAN's closest approach is off by a mean 5.4% (the mark was 5%, the signed mean is +3.7% and the worst 13%), CCSD(T)'s by 5.4% and the ZBL formula's by 9.7%. In its changes between pairs, of a mean 0.61 Å, r²SCAN is off by 21% (the mark was a third), with the right sign in 219 of the 222 over 0.1 Å.", "free_atoms_in_r²SCAN": {"Al": {"spin": 1, "highest_filled_level_eV": -3.33}, "P": {"spin": 3, "highest_filled_level_eV": -6.68}}, "energies_eV": [{"distance_Å": 0.125, "r²SCAN": 9978.1, "LDA": 9963.5, "PBE0": 9977.2, "ωB97M-V": 9980.7, "Hartree–Fock": 9992.2, "MP2": 9980.7, "CCSD(T)": 9982.5, "ZBL": 9495.5, "Kr–C": 9851.8, "Molière": 9425.5}, {"distance_Å": 0.15, "r²SCAN": 7340.6, "LDA": 7326.7, "PBE0": 7339.7, "ωB97M-V": 7343.1, "Hartree–Fock": 7354.0, "MP2": 7343.7, "CCSD(T)": 7345.2, "ZBL": 6919.7, "Kr–C": 7209.9, "Molière": 6907.9}, {"distance_Å": 0.2, "r²SCAN": 4299.1, "LDA": 4287.6, "PBE0": 4298.1, "ωB97M-V": 4300.9, "Hartree–Fock": 4309.3, "MP2": 4301.2, "CCSD(T)": 4302.2, "ZBL": 4035.7, "Kr–C": 4260.7, "Molière": 4099.9}, {"distance_Å": 0.25, "r²SCAN": 2701.9, "LDA": 2692.2, "PBE0": 2700.8, "ωB97M-V": 2702.9, "Hartree–Fock": 2709.3, "MP2": 2702.6, "CCSD(T)": 2703.3, "ZBL": 2553.0, "Kr–C": 2742.5, "Molière": 2665.0}, {"distance_Å": 0.3, "r²SCAN": 1805.7, "LDA": 1797.2, "PBE0": 1804.6, "ωB97M-V": 1806.4, "Hartree–Fock": 1811.5, "MP2": 1806.2, "CCSD(T)": 1806.4, "ZBL": 1705.0, "Kr–C": 1865.9, "Molière": 1843.9}, {"distance_Å": 0.35, "r²SCAN": 1277.0, "LDA": 1269.4, "PBE0": 1276.0, "ωB97M-V": 1277.7, "Hartree–Fock": 1282.0, "MP2": 1277.4, "CCSD(T)": 1278.0, "ZBL": 1184.9, "Kr–C": 1319.9, "Molière": 1334.8}, {"distance_Å": 0.4, "r²SCAN": 952.2, "LDA": 945.1, "PBE0": 951.2, "ωB97M-V": 952.5, "Hartree–Fock": 957.2, "MP2": 952.7, "CCSD(T)": 953.0, "ZBL": 849.3, "Kr–C": 961.2, "Molière": 999.3}, {"distance_Å": 0.45, "r²SCAN": 736.1, "LDA": 729.3, "PBE0": 735.7, "ωB97M-V": 736.2, "Hartree–Fock": 743.6, "MP2": 736.7, "CCSD(T)": 737.4, "ZBL": 624.3, "Kr–C": 716.0, "Molière": 767.4}, {"distance_Å": 0.5, "r²SCAN": 549.4, "LDA": 544.1, "PBE0": 548.8, "ωB97M-V": 549.4, "Hartree–Fock": 554.2, "MP2": 549.8, "CCSD(T)": 549.8, "ZBL": 468.5, "Kr–C": 543.4, "Molière": 600.8}, {"distance_Å": 0.6, "r²SCAN": 308.7, "LDA": 305.0, "PBE0": 308.5, "ωB97M-V": 308.7, "Hartree–Fock": 312.5, "MP2": 308.1, "CCSD(T)": 308.5, "ZBL": 277.2, "Kr–C": 327.2, "Molière": 384.1}, {"distance_Å": 0.7, "r²SCAN": 183.4, "LDA": 180.6, "PBE0": 183.4, "ωB97M-V": 183.5, "Hartree–Fock": 186.7, "MP2": 182.9, "CCSD(T)": 183.3, "ZBL": 172.7, "Kr–C": 206.4, "Molière": 255.2}, {"distance_Å": 0.8, "r²SCAN": 115.2, "LDA": 112.9, "PBE0": 115.3, "ωB97M-V": 115.3, "Hartree–Fock": 118.4, "MP2": 114.9, "CCSD(T)": 115.3, "ZBL": 111.7, "Kr–C": 135.1, "Molière": 174.0}, {"distance_Å": 0.9, "r²SCAN": 75.7, "LDA": 73.65, "PBE0": 75.82, "ωB97M-V": 75.68, "Hartree–Fock": 78.74, "MP2": 75.55, "CCSD(T)": 75.86, "ZBL": 74.44, "Kr–C": 91.03, "Molière": 120.8}, {"distance_Å": 1.0, "r²SCAN": 51.31, "LDA": 49.48, "PBE0": 51.42, "ωB97M-V": 51.21, "Hartree–Fock": 54.26, "MP2": 51.23, "CCSD(T)": 51.53, "ZBL": 50.78, "Kr–C": 62.8, "Molière": 84.99}, {"distance_Å": 1.1, "r²SCAN": 35.22, "LDA": 33.58, "PBE0": 35.32, "ωB97M-V": 35.09, "Hartree–Fock": 38.11, "MP2": 35.19, "CCSD(T)": 35.48, "ZBL": 35.32, "Kr–C": 44.15, "Molière": 60.45}, {"distance_Å": 1.2, "r²SCAN": 23.96, "LDA": 22.44, "PBE0": 24.04, "ωB97M-V": 23.81, "Hartree–Fock": 26.76, "MP2": 23.92, "CCSD(T)": 24.2, "ZBL": 24.97, "Kr–C": 31.51, "Molière": 43.37}, {"distance_Å": 1.3, "r²SCAN": 15.76, "LDA": 14.33, "PBE0": 15.84, "ωB97M-V": 15.63, "Hartree–Fock": 18.46, "MP2": 15.7, "CCSD(T)": 15.97, "ZBL": 17.91, "Kr–C": 22.78, "Molière": 31.33}, {"distance_Å": 1.4, "r²SCAN": 9.766, "LDA": 8.424, "PBE0": 9.849, "ωB97M-V": 9.676, "Hartree–Fock": 12.34, "MP2": 9.686, "CCSD(T)": 9.945, "ZBL": 13.02, "Kr–C": 16.64, "Molière": 22.77}, {"distance_Å": 1.5, "r²SCAN": 5.485, "LDA": 4.228, "PBE0": 5.586, "ωB97M-V": 5.442, "Hartree–Fock": 7.963, "MP2": 5.395, "CCSD(T)": 5.643, "ZBL": 9.577, "Kr–C": 12.25, "Molière": 16.64}, {"distance_Å": 1.6, "r²SCAN": 2.539, "LDA": 1.361, "PBE0": 2.66, "ωB97M-V": 2.539, "Hartree–Fock": 4.944, "MP2": 2.448, "CCSD(T)": 2.684, "ZBL": 7.123, "Kr–C": 9.084, "Molière": 12.21}, {"distance_Å": 1.8, "r²SCAN": -0.58, "LDA": -1.647, "PBE0": -0.43, "ωB97M-V": -0.527, "Hartree–Fock": 1.25, "MP2": -0.666, "CCSD(T)": -0.459, "ZBL": 4.06, "Kr–C": 5.078, "Molière": 6.651}, {"distance_Å": 2.0, "r²SCAN": -2.081, "LDA": -2.708, "PBE0": -1.953, "ωB97M-V": -1.927, "Hartree–Fock": -0.31, "MP2": -1.669, "CCSD(T)": -1.635, "ZBL": 2.399, "Kr–C": 2.887, "Molière": 3.668}], "closest_approach": {"about": "The turning point of a head-on collision with that energy in the centre-of-mass frame, by interpolating each method's energies.", "values": [{"energy_eV": 1, "distance_Å": {"r²SCAN": 1.679, "LDA": 1.617, "PBE0": 1.688, "ωB97M-V": 1.68, "Hartree–Fock": 1.821, "MP2": 1.669, "CCSD(T)": 1.684, "ZBL": 2.361, "Kr–C": 2.387, "Molière": 2.448}, "formulas'_errors_in_%_of_r²SCAN's_distance": {"ZBL": 40.6, "Kr–C": 42.2, "Molière": 45.8}, "of_the_methods_but_Hartree–Fock": {"spread_in_%_of_r²SCAN's_distance": 4.3, "against_ZBL": "all stop the atoms closer together"}}, {"energy_eV": 3, "distance_Å": {"r²SCAN": 1.581, "LDA": 1.538, "PBE0": 1.586, "ωB97M-V": 1.581, "Hartree–Fock": 1.687, "MP2": 1.578, "CCSD(T)": 1.587, "ZBL": 1.913, "Kr–C": 1.986, "Molière": 2.068}, "formulas'_errors_in_%_of_r²SCAN's_distance": {"ZBL": 21.0, "Kr–C": 25.6, "Molière": 30.8}, "of_the_methods_but_Hartree–Fock": {"spread_in_%_of_r²SCAN's_distance": 3.1, "against_ZBL": "all stop the atoms closer together"}}, {"energy_eV": 10, "distance_Å": {"r²SCAN": 1.395, "LDA": 1.37, "PBE0": 1.397, "ωB97M-V": 1.394, "Hartree–Fock": 1.449, "MP2": 1.394, "CCSD(T)": 1.399, "ZBL": 1.486, "Kr–C": 1.568, "Molière": 1.665}, "formulas'_errors_in_%_of_r²SCAN's_distance": {"ZBL": 6.5, "Kr–C": 12.3, "Molière": 19.3}, "of_the_methods_but_Hartree–Fock": {"spread_in_%_of_r²SCAN's_distance": 2.1, "against_ZBL": "all stop the atoms closer together"}}, {"energy_eV": 30, "distance_Å": {"r²SCAN": 1.142, "LDA": 1.129, "PBE0": 1.143, "ωB97M-V": 1.141, "Hartree–Fock": 1.168, "MP2": 1.142, "CCSD(T)": 1.144, "ZBL": 1.147, "Kr–C": 1.215, "Molière": 1.314}, "formulas'_errors_in_%_of_r²SCAN's_distance": {"ZBL": 0.4, "Kr–C": 6.4, "Molière": 15.0}, "of_the_methods_but_Hartree–Fock": {"spread_in_%_of_r²SCAN's_distance": 1.4, "against_ZBL": "all stop the atoms closer together"}}, {"energy_eV": 100, "distance_Å": {"r²SCAN": 0.833, "LDA": 0.827, "PBE0": 0.833, "ωB97M-V": 0.833, "Hartree–Fock": 0.84, "MP2": 0.832, "CCSD(T)": 0.833, "ZBL": 0.827, "Kr–C": 0.876, "Molière": 0.953}, "formulas'_errors_in_%_of_r²SCAN's_distance": {"ZBL": -0.7, "Kr–C": 5.2, "Molière": 14.5}, "of_the_methods_but_Hartree–Fock": {"spread_in_%_of_r²SCAN's_distance": 0.7, "against_ZBL": "all stop the atoms farther apart"}}, {"energy_eV": 300, "distance_Å": {"r²SCAN": 0.605, "LDA": 0.603, "PBE0": 0.605, "ωB97M-V": 0.605, "Hartree–Fock": 0.608, "MP2": 0.605, "CCSD(T)": 0.605, "ZBL": 0.584, "Kr–C": 0.618, "Molière": 0.66}, "formulas'_errors_in_%_of_r²SCAN's_distance": {"ZBL": -3.5, "Kr–C": 2.1, "Molière": 9.0}, "of_the_methods_but_Hartree–Fock": {"spread_in_%_of_r²SCAN's_distance": 0.4, "against_ZBL": "all stop the atoms farther apart"}}, {"energy_eV": 1000, "distance_Å": {"r²SCAN": 0.3912, "LDA": 0.3899, "PBE0": 0.391, "ωB97M-V": 0.3912, "Hartree–Fock": 0.392, "MP2": 0.3912, "CCSD(T)": 0.3913, "ZBL": 0.375, "Kr–C": 0.3935, "Molière": 0.3999}, "formulas'_errors_in_%_of_r²SCAN's_distance": {"ZBL": -4.1, "Kr–C": 0.6, "Molière": 2.2}, "of_the_methods_but_Hartree–Fock": {"spread_in_%_of_r²SCAN's_distance": 0.4, "against_ZBL": "all stop the atoms farther apart"}}, {"energy_eV": 3000, "distance_Å": {"r²SCAN": 0.2381, "LDA": 0.2377, "PBE0": 0.238, "ωB97M-V": 0.2381, "Hartree–Fock": 0.2384, "MP2": 0.2381, "CCSD(T)": 0.2381, "ZBL": 0.2316, "Kr–C": 0.2392, "Molière": 0.2354}, "formulas'_errors_in_%_of_r²SCAN's_distance": {"ZBL": -2.7, "Kr–C": 0.5, "Molière": -1.1}, "of_the_methods_but_Hartree–Fock": {"spread_in_%_of_r²SCAN's_distance": 0.2, "against_ZBL": "all stop the atoms farther apart"}}]}, "momentum_transfer_cross_section": {"about": "The classical scattering integral of 1 − cos θ over the impact area, at that energy in the centre-of-mass frame, by our own quadrature. A calculated curve counts only where it's positive, so the pair's attraction is left out. The nuclear stopping is the energy that the moving atom loses to one at rest, integrated over the impact area, and so is that area times half its loss in a head-on collision. It's for the elements' mean masses, and leaves out electronic stopping.", "values": [{"energy_eV": 100, "area_Å²": {"r²SCAN": 2.73, "LDA": 2.68, "PBE0": 2.73, "ωB97M-V": 2.72, "Hartree–Fock": 2.79, "MP2": 2.72, "CCSD(T)": 2.73, "ZBL": 2.66, "Kr–C": 2.99, "Molière": 3.54}, "formulas'_errors_in_%_of_r²SCAN's_area": {"ZBL": -2.6, "Kr–C": 9.6, "Molière": 29.9}, "nuclear_stopping": {"Al on P": {"energy_in_the_laboratory_eV": 187, "eV_Å²": {"r²SCAN": 254.0, "ZBL": 247.0}}, "P on Al": {"energy_in_the_laboratory_eV": 215, "eV_Å²": {"r²SCAN": 291.0, "ZBL": 284.0}}}}, {"energy_eV": 300, "area_Å²": {"r²SCAN": 1.45, "LDA": 1.44, "PBE0": 1.45, "ωB97M-V": 1.45, "Hartree–Fock": 1.47, "MP2": 1.45, "CCSD(T)": 1.45, "ZBL": 1.38, "Kr–C": 1.55, "Molière": 1.81}, "formulas'_errors_in_%_of_r²SCAN's_area": {"ZBL": -4.7, "Kr–C": 6.9, "Molière": 24.9}, "nuclear_stopping": {"Al on P": {"energy_in_the_laboratory_eV": 561, "eV_Å²": {"r²SCAN": 406.0, "ZBL": 387.0}}, "P on Al": {"energy_in_the_laboratory_eV": 644, "eV_Å²": {"r²SCAN": 466.0, "ZBL": 444.0}}}}, {"energy_eV": 1000, "area_Å²": {"r²SCAN": 0.674, "LDA": 0.669, "PBE0": 0.673, "ωB97M-V": 0.674, "Hartree–Fock": 0.677, "MP2": 0.674, "CCSD(T)": 0.674, "ZBL": 0.604, "Kr–C": 0.672, "Molière": 0.729}, "formulas'_errors_in_%_of_r²SCAN's_area": {"ZBL": -10.3, "Kr–C": -0.2, "Molière": 8.2}, "nuclear_stopping": {"Al on P": {"energy_in_the_laboratory_eV": 1871, "eV_Å²": {"r²SCAN": 627.0, "ZBL": 563.0}}, "P on Al": {"energy_in_the_laboratory_eV": 2148, "eV_Å²": {"r²SCAN": 720.0, "ZBL": 646.0}}}}, {"energy_eV": 3000, "area_Å²": {"r²SCAN": 0.267, "LDA": 0.265, "PBE0": 0.266, "ωB97M-V": 0.267, "Hartree–Fock": 0.267, "MP2": 0.267, "CCSD(T)": 0.267, "ZBL": 0.25, "Kr–C": 0.271, "Molière": 0.272}, "formulas'_errors_in_%_of_r²SCAN's_area": {"ZBL": -6.4, "Kr–C": 1.6, "Molière": 1.8}, "nuclear_stopping": {"Al on P": {"energy_in_the_laboratory_eV": 5613, "eV_Å²": {"r²SCAN": 745.0, "ZBL": 697.0}}, "P on Al": {"energy_in_the_laboratory_eV": 6444, "eV_Å²": {"r²SCAN": 855.0, "ZBL": 800.0}}}}]}, "electronic_states": {"about": "In r²SCAN. The screening is the energy as a share of the bare nuclei's repulsion. The spin is the excess of electrons with one spin over those with the other, or 2S. Where S² is well over S(S + 1), the determinant mixes several spin states, and its spin needn't be the true ground state's. Other methods' spins are given where their lowest configuration's differs. A dipole is positive if the second atom's end is. The next configuration's energy is over the lowest's, and is given only where one that was run lies within 1 eV. It has to differ in its numbers of σ, π, δ or φ electrons, or of doubly filled orbitals.", "values": [{"distance_Å": 0.125, "screening": 0.444, "electrons": "14 σ, 12 π, 2 δ", "spin": 0, "S²": 1.0, "highest_filled_level_eV": -3.94, "dipole_D": 1.3, "spin_in_other_methods": {"LDA": 2, "PBE0": 2, "ωB97M-V": 2, "Hartree–Fock": 2, "MP2": 2, "CCSD(T)": 2}, "next_configuration_eV": 0.86, "starts_tried": 15}, {"distance_Å": 0.15, "screening": 0.392, "electrons": "14 σ, 12 π, 2 δ", "spin": 2, "S²": 2.0, "highest_filled_level_eV": -4.28, "dipole_D": 1.33, "starts_tried": 13}, {"distance_Å": 0.2, "screening": 0.306, "electrons": "14 σ, 12 π, 2 δ", "spin": 2, "S²": 2.01, "highest_filled_level_eV": -5.04, "dipole_D": 1.43, "starts_tried": 13}, {"distance_Å": 0.25, "screening": 0.241, "electrons": "14 σ, 12 π, 2 δ", "spin": 2, "S²": 2.01, "highest_filled_level_eV": -5.7, "dipole_D": 1.47, "starts_tried": 14}, {"distance_Å": 0.3, "screening": 0.193, "electrons": "14 σ, 12 π, 2 δ", "spin": 2, "S²": 2.32, "highest_filled_level_eV": -6.07, "dipole_D": 1.22, "next_configuration_eV": 0.58, "starts_tried": 19}, {"distance_Å": 0.35, "screening": 0.159, "electrons": "14 σ, 12 π, 2 δ", "spin": 4, "S²": 6.01, "highest_filled_level_eV": -5.07, "dipole_D": -0.4, "next_configuration_eV": 0.91, "starts_tried": 19}, {"distance_Å": 0.4, "screening": 0.136, "electrons": "14 σ, 12 π, 2 δ", "spin": 4, "S²": 6.01, "highest_filled_level_eV": -4.73, "dipole_D": -0.37, "spin_in_other_methods": {"LDA": 2, "ωB97M-V": 2, "MP2": 2, "CCSD(T)": 2}, "next_configuration_eV": 0.01, "starts_tried": 19}, {"distance_Å": 0.45, "screening": 0.118, "electrons": "16 σ, 12 π", "spin": 0, "S²": 0.0, "highest_filled_level_eV": -5.06, "dipole_D": -2.45, "spin_in_other_methods": {"Hartree–Fock": 2}, "next_configuration_eV": 0.27, "starts_tried": 12}, {"distance_Å": 0.5, "screening": 0.0978, "electrons": "16 σ, 12 π", "spin": 0, "S²": 0.31, "highest_filled_level_eV": -6.04, "dipole_D": -0.58, "starts_tried": 9}, {"distance_Å": 0.6, "screening": 0.066, "electrons": "16 σ, 12 π", "spin": 0, "S²": 0.0, "highest_filled_level_eV": -6.72, "dipole_D": -0.66, "starts_tried": 7}, {"distance_Å": 0.7, "screening": 0.0457, "electrons": "16 σ, 12 π", "spin": 0, "S²": 0.0, "highest_filled_level_eV": -6.89, "dipole_D": -0.76, "starts_tried": 6}, {"distance_Å": 0.8, "screening": 0.0328, "electrons": "16 σ, 12 π", "spin": 0, "S²": 0.0, "highest_filled_level_eV": -6.86, "dipole_D": -0.8, "starts_tried": 6}, {"distance_Å": 0.9, "screening": 0.0243, "electrons": "16 σ, 12 π", "spin": 0, "S²": 0.0, "highest_filled_level_eV": -6.78, "dipole_D": -0.79, "starts_tried": 5}, {"distance_Å": 1.0, "screening": 0.0183, "electrons": "16 σ, 12 π", "spin": 0, "S²": 0.0, "highest_filled_level_eV": -6.74, "dipole_D": -0.85, "starts_tried": 5}, {"distance_Å": 1.1, "screening": 0.0138, "electrons": "16 σ, 12 π", "spin": 0, "S²": 0.0, "highest_filled_level_eV": -6.77, "dipole_D": -1.04, "starts_tried": 6}, {"distance_Å": 1.2, "screening": 0.0102, "electrons": "16 σ, 12 π", "spin": 0, "S²": 0.0, "highest_filled_level_eV": -6.87, "dipole_D": -1.4, "starts_tried": 6}, {"distance_Å": 1.3, "screening": 0.0073, "electrons": "16 σ, 12 π", "spin": 0, "S²": 0.0, "highest_filled_level_eV": -7.02, "dipole_D": -1.87, "starts_tried": 8}, {"distance_Å": 1.4, "screening": 0.00487, "electrons": "16 σ, 12 π", "spin": 0, "S²": 0.0, "highest_filled_level_eV": -6.72, "dipole_D": -2.34, "starts_tried": 8}, {"distance_Å": 1.5, "screening": 0.00293, "electrons": "16 σ, 12 π", "spin": 0, "S²": 0.0, "highest_filled_level_eV": -6.38, "dipole_D": -2.76, "starts_tried": 8}, {"distance_Å": 1.6, "screening": 0.00145, "electrons": "16 σ, 12 π", "spin": 0, "S²": 0.0, "highest_filled_level_eV": -6.1, "dipole_D": -3.09, "next_configuration_eV": 0.97, "starts_tried": 8}, {"distance_Å": 1.8, "screening": -0.000372, "electrons": "16 σ, 12 π", "spin": 0, "S²": 0.0, "highest_filled_level_eV": -5.69, "dipole_D": -3.53, "spin_in_other_methods": {"Hartree–Fock": 2}, "next_configuration_eV": 0.06, "starts_tried": 12}, {"distance_Å": 2.0, "screening": -0.00148, "electrons": "17 σ, 11 π", "spin": 2, "S²": 2.01, "highest_filled_level_eV": -5.45, "dipole_D": -2.23, "next_configuration_eV": 0.56, "starts_tried": 17}]}, "convergence_with_the_basis": [{"distance_Å": 0.25, "r²SCAN_eV": {"double_zeta": 2726.7, "triple_zeta": 2701.9, "quadruple_zeta": 2700.4}, "triple_over_quadruple_in_%": 0.1}, {"distance_Å": 0.6, "r²SCAN_eV": {"double_zeta": 310.2, "triple_zeta": 308.7, "quadruple_zeta": 308.6}, "triple_over_quadruple_in_%": 0.0}, {"distance_Å": 1.1, "r²SCAN_eV": {"double_zeta": 35.57, "triple_zeta": 35.22, "quadruple_zeta": 35.2}, "triple_over_quadruple_in_%": 0.1}, {"distance_Å": 1.6, "r²SCAN_eV": {"double_zeta": 2.641, "triple_zeta": 2.539, "quadruple_zeta": 2.534}, "triple_over_quadruple_in_%": 0.2}], "against_VASP": {"about": "How close VASP's PAW files can come. These are other runs than those above: r²SCAN without spin and with Fermi smearing of 0.3 eV, for the pair and its atoms, so that both codes treat spin and occupations alike. The values are free energies. VASP had its PBE-made files, a cubic box of 11 Å and the stated cutoff. Its error is against PySCF with all electrons, and includes those of its frozen cores, its overlapping spheres, its cutoff and its box, and that of PySCF's basis. The box's reached 3.5% in tests with Cs, at 3 eV. VASP's error is given as a percentage only where the all-electron repulsion is over 3 eV. A null is a run that didn't converge or finish, as VASP's may not where its spheres overlap far.", "values": [{"distance_Å": 0.7, "all_electrons_eV": 182.5, "VASP_eV": {"Al and P at 400 eV": 121.1, "Al_sv_GW and P_h at 900 eV": 113.3}, "error_in_%": {"Al and P at 400 eV": -33.6, "Al_sv_GW and P_h at 900 eV": -37.9}}, {"distance_Å": 0.8, "all_electrons_eV": 114.3, "VASP_eV": {"Al and P at 400 eV": 88.91, "Al_sv_GW and P_h at 900 eV": 79.85}, "error_in_%": {"Al and P at 400 eV": -22.2, "Al_sv_GW and P_h at 900 eV": -30.1}}, {"distance_Å": 0.9, "all_electrons_eV": 74.76, "VASP_eV": {"Al and P at 400 eV": 65.6, "Al_sv_GW and P_h at 900 eV": 61.78}, "error_in_%": {"Al and P at 400 eV": -12.3, "Al_sv_GW and P_h at 900 eV": -17.4}}, {"distance_Å": 1.0, "all_electrons_eV": 50.37, "VASP_eV": {"Al and P at 400 eV": 47.86, "Al_sv_GW and P_h at 900 eV": 47.15}, "error_in_%": {"Al and P at 400 eV": -5.0, "Al_sv_GW and P_h at 900 eV": -6.4}}, {"distance_Å": 1.1, "all_electrons_eV": 34.28, "VASP_eV": {"Al and P at 400 eV": 33.99, "Al_sv_GW and P_h at 900 eV": 34.03}, "error_in_%": {"Al and P at 400 eV": -0.9, "Al_sv_GW and P_h at 900 eV": -0.7}}, {"distance_Å": 1.2, "all_electrons_eV": 23.01, "VASP_eV": {"Al and P at 400 eV": 23.11, "Al_sv_GW and P_h at 900 eV": 23.22}, "error_in_%": {"Al and P at 400 eV": 0.4, "Al_sv_GW and P_h at 900 eV": 0.9}}, {"distance_Å": 1.3, "all_electrons_eV": 14.81, "VASP_eV": {"Al and P at 400 eV": 14.82, "Al_sv_GW and P_h at 900 eV": 14.93}, "error_in_%": {"Al and P at 400 eV": 0.1, "Al_sv_GW and P_h at 900 eV": 0.8}}, {"distance_Å": 1.4, "all_electrons_eV": 8.812, "VASP_eV": {"Al and P at 400 eV": 8.738, "Al_sv_GW and P_h at 900 eV": 8.838}, "error_in_%": {"Al and P at 400 eV": -0.8, "Al_sv_GW and P_h at 900 eV": 0.3}}, {"distance_Å": 1.5, "all_electrons_eV": 4.501, "VASP_eV": {"Al and P at 400 eV": 4.413, "Al_sv_GW and P_h at 900 eV": 4.501}, "error_in_%": {"Al and P at 400 eV": -2.0, "Al_sv_GW and P_h at 900 eV": 0.0}}, {"distance_Å": 1.6, "all_electrons_eV": 1.484, "VASP_eV": {"Al and P at 400 eV": 1.414, "Al_sv_GW and P_h at 900 eV": 1.478}}, {"distance_Å": 1.8, "all_electrons_eV": -1.905, "VASP_eV": {"Al and P at 400 eV": -1.939, "Al_sv_GW and P_h at 900 eV": -1.914}}]}, "run_times": ["a free atom's levels in PySCF, in r²SCAN and then Hartree–Fock, to choose its frozen core, 2 runs (1 atoms): 2 to 3 s each on 16 vCPUs (AMD EPYC).", "all-electron runs of a free atom in PySCF: a search of its configurations in r²SCAN, and then LDA, PBE0, ωB97M-V, Hartree–Fock, MP2 and CCSD(T), 2 runs (1 atoms): 8 to 30 s each on 16 vCPUs (AMD EPYC).", "all-electron runs of the pair at each distance in PySCF: a search of its configurations in r²SCAN, and then LDA, PBE0, ωB97M-V, Hartree–Fock, MP2 and CCSD(T) (2 atoms): 1,593 s on 16 vCPUs (AMD EPYC).", "a search of the pair's configurations, in all-electron Hartree–Fock in PySCF (2 atoms): 60 s on 16 vCPUs (Intel Xeon).", "all-electron r²SCAN single points without spin in PySCF, of the pair and its atoms (2 atoms): 28 s on 16 vCPUs (AMD EPYC)."]}